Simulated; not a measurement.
{"formula": "Ni8Ge2Si", "space_group": "Immm", "property": "orbital make-up of the electronic states", "method": {"name": "r²SCAN, with Löwdin's projections of the states", "program": "our DFT code", "known_error": "In our tests on 61 crystals, our DFT code and VASP agreed within 0.05 eV on a centre and 1 point on a share nine times in ten, but another choice of orbitals often changes a share by 10 to 60% of itself, and typically moves a centre by 0.1 eV, or by 0.3 for an early metal's d and 0.7 for a metal's p."}, "notes": ["Our DFT code projects the states on free atoms' orbitals, made orthogonal by Löwdin's method, and our own script averages over energy, so counts and shares are approximate.", "A shell's centre is the mean energy of the middle 80% of its filled states, over all its element's atoms, and its marks are the means around their 10% and 90% points. Its count includes its share of the bonds, so a formally empty shell has one too.", "Energies are from the Fermi level, and states are counted down to −12 eV, or −17 for Ge 4s, Ge 4p and Si 3p. A shell may have gaps between its marks, so its centre is a mean and needn't be a level. Weight in a distant band can pull a mark far out, and the centre too.", "Densities of states are of both spins, and are converged to about 5%, except beside narrow peaks and in dips. Those at the Fermi level are averaged over about 0.1 eV, so beside a steep edge they take in its tail.", "The rest of the states lies in shells that aren't named, such as most elements' outer s, or in no orbital, as between the atoms. Most metals' empty p shells aren't projected on, so their neighbours' counts and shares take in part of that weight."], "structure": {"cell": {"a": 3.633, "b": 6.412, "c": 10.706}, "sites": [["Ni", "4g", 0, 0.2838, 0], ["Ni", "4i", 0, 0, 0.1505], ["Ni", "8l", 0, 0.2376, 0.3386], ["Ge", "4j", 0.5, 0, 0.3223], ["Si", "2b", 0, 0.5, 0.5]], "relaxed_in": "r²SCAN", "starting_structure": "a calculated one from the Alexandria database"}, "values": {"filled_shells": {"Ni 3d": {"electrons_per_atom": 8.9, "centre_eV": -2.04, "lower_mark_eV": -4.0, "upper_mark_eV": -0.7}, "Ge 4s": {"electrons_per_atom": 1.5, "centre_eV": -10.06, "lower_mark_eV": -11.7, "upper_mark_eV": -4.9}, "Ge 4p": {"electrons_per_atom": 3.2, "centre_eV": -4.66, "lower_mark_eV": -6.8, "upper_mark_eV": -1.7}, "Si 3p": {"electrons_per_atom": 3.1, "centre_eV": -4.92, "lower_mark_eV": -7.0, "upper_mark_eV": -2.3}}, "states_at_the_fermi_level_per_eV_per_atom": 0.42, "mean_states_per_eV_per_atom_in_ranges_from_the_fermi_level": {"−1.5 to 0 eV": 1.76, "−0.3 to 0 eV": 0.74, "0 to 0.3 eV": 0.4, "0 to 1.5 eV": 0.4}, "shares_at_the_fermi_level_percent": {"Ni 3d": 76, "Ge 4p": 9, "Si 3p": 5, "Ge 4s": 1, "the rest": 8}, "states_at_the_fermi_level_per_eV_per_atom_of_its_element": {"Ni 3d": 0.44, "Ge 4s": 0.033, "Ge 4p": 0.2, "Si 3p": 0.23}}, "ground_state": {"method": "r²SCAN", "program": "our DFT code", "energy_above_hull_meV_per_atom": 48, "magnetic_order": "none"}, "notes_on_the_results": {"notes": ["Within 1.5 eV of the Fermi level the density of states, per eV and atom and averaged over about 0.1 eV, is highest (2.91) at −1.05 eV. It stays above half of that from −1.98 to −0.78 eV, which reaches beyond those 1.5 eV. Within 1.5 eV of the Fermi level it is lowest (0.30) at the upper end of that range."]}, "run_times": {"this_property": ["Our DFT code, r²SCAN single point with density of states (11 atoms, 10×10×10 k-mesh, 19×19×19 k-mesh for the density of states): 2.1 min on 16 vCPUs (Intel Xeon)."]}}